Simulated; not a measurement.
{"formula": "Sr3CaS4", "space_group": "Cmmm", "property": "phonon spectrum", "method": {"name": "harmonic phonons by finite displacements in r²SCAN+rVV10", "program": "The DFT code for the forces and phonopy 4.13 for the dynamical matrices, with our own scripts for the force constants, their interpolation and the sums", "known_error": "In our tests of r²SCAN on insulators without moments, the highest optical frequency at Γ, without any longitudinal shift, was typically 1.3% from the measured one (91 crystals) and the entropy at 298 K 1.2% (62), with nine in ten within about 6 and 4%, but one soft polar mode was 30% too low. Those tests had phonopy's usual interpolation, and not this one, which hasn't been tested against measurement. It's least sure for the softest sound waves, which it can make too stiff or too soft, and so for the displacements, above all in layers, chains or molecules."}, "notes": ["The force constants are from frozen waves at 8 distinct wavevectors, on a superlattice that is at least 16 Å across.", "The LO–TO splitting is from Born charges and ε∞ found by perturbation theory with r²SCAN.", "The optical frequencies at Γ are without the shift of the longitudinal modes.", "The sums over the modes are given whether or not the crystal survives to each temperature, and leave out anharmonicity and thermal expansion.", "An instability between the calculated wavevectors could be missed, as could a weak one to a uniform strain.", "The Debye temperature is that of a Debye spectrum with the same mean frequency, and can lie far from the usual one, which rests on the sound waves.", "Wavevectors q are in the reciprocal axes of the conventional cell. After ≡ comes the shortest equivalent one.", "The remaining notes are on the crystal's structure and ground state.", "The gap in r²SCAN+rVV10 is typically 20 to 30% too narrow, by our tests."], "structure": {"cell": {"a": 8.396, "b": 11.869, "c": 4.196}, "sites": [["Sr", "2a", 0, 0, 0], ["Sr", "4f", 0.25, 0.25, 0.5], ["Ca", "2b", 0.5, 0, 0], ["S", "4h", 0.2587, 0, 0.5], ["S", "4i", 0, 0.2545, 0]], "relaxed_in": "r²SCAN+rVV10", "starting_structure": "a calculated one from the Materials Project"}, "values": {"has_imaginary_modes": false, "highest_frequency_cm-1": 310, "optical_frequencies_at_gamma_cm-1": [92, 92, 116, 116, 121, 128, 150, 175, 177, 183, 187, 191, 208, 210, 212, 217, 218, 222, 240, 247, 267], "highest_longitudinal_frequency_at_gamma_cm-1": 310, "frequencies_at_zone_boundary_cm-1": {"q = (1, 0, 0) ≡ (0, 1, 0)": [65, 65, 73, 74, 97, 109, 116, 125, 136, 158, 161, 175, 177, 193, 199, 202, 211, 218, 218, 232, 241, 246, 266, 276], "q = (1/2, 1/2, 0)": [75, 76, 85, 86, 100, 113, 118, 120, 120, 150, 151, 171, 180, 183, 191, 198, 214, 215, 221, 224, 241, 245, 287, 300], "q = (1, 0, 1/2)": [88, 89, 93, 95, 116, 116, 119, 129, 146, 160, 174, 177, 189, 202, 202, 208, 210, 212, 216, 226, 238, 239, 246, 267], "q = (1/2, 1/2, 1/2)": [95, 102, 104, 111, 117, 120, 121, 150, 150, 155, 168, 182, 188, 189, 193, 201, 221, 223, 223, 224, 232, 233, 255, 256], "q = (0, 0, 1/2)": [97, 106, 106, 115, 118, 118, 129, 137, 154, 161, 163, 177, 188, 197, 199, 208, 209, 212, 230, 231, 235, 236, 242, 266]}, "dispersion_cm-1": {"(ζ, 0, 0)": {"ζ = 0": [0, 0, 0, 92, 92, 116, 116, 121, 128, 150, 175, 177, 187, 191, 203, 208, 210, 212, 218, 218, 240, 247, 267, 310], "ζ = 1/4*": [30, 39, 54, 94, 103, 110, 114, 123, 123, 146, 176, 179, 184, 190, 192, 201, 212, 214, 217, 217, 239, 255, 273, 306], "ζ = 1/2*": [57, 72, 93, 94, 98, 104, 111, 120, 134, 142, 165, 170, 180, 184, 191, 198, 214, 215, 216, 227, 237, 260, 279, 296], "ζ = 3/4*": [74, 77, 81, 81, 87, 104, 120, 125, 138, 144, 160, 172, 178, 193, 194, 199, 212, 217, 217, 233, 235, 253, 279, 279], "ζ = 1": [65, 65, 73, 74, 97, 109, 116, 125, 136, 158, 161, 175, 177, 193, 199, 202, 211, 218, 218, 232, 241, 246, 266, 276]}, "(0, ζ, 0)": {"ζ = 0": [0, 0, 0, 92, 92, 116, 116, 121, 128, 150, 175, 177, 183, 191, 203, 210, 212, 217, 218, 222, 231, 247, 267, 310], "ζ = 1/4*": [21, 21, 43, 90, 90, 116, 116, 118, 127, 153, 177, 177, 183, 192, 197, 210, 214, 216, 219, 220, 231, 248, 268, 307], "ζ = 1/2*": [40, 40, 81, 86, 86, 110, 116, 116, 126, 159, 177, 178, 180, 190, 193, 209, 211, 218, 219, 222, 232, 248, 270, 299], "ζ = 3/4*": [55, 55, 79, 80, 101, 106, 116, 122, 125, 160, 169, 177, 177, 193, 195, 204, 211, 218, 218, 228, 238, 245, 268, 286], "ζ = 1": [65, 65, 73, 74, 97, 109, 116, 125, 136, 158, 161, 175, 177, 193, 199, 202, 211, 218, 218, 232, 241, 246, 266, 276]}, "(0, 0, ζ)": {"ζ = 0": [0, 0, 0, 92, 92, 116, 116, 121, 128, 150, 175, 177, 183, 187, 208, 209, 210, 212, 217, 222, 240, 247, 267, 308], "ζ = 1/8*": [30, 39, 54, 96, 104, 115, 117, 122, 134, 147, 176, 181, 183, 186, 203, 213, 213, 215, 216, 218, 239, 243, 264, 305], "ζ = 1/4*": [57, 73, 100, 104, 114, 118, 123, 126, 139, 155, 175, 178, 180, 191, 199, 199, 215, 217, 224, 227, 234, 237, 256, 294], "ζ = 3/8*": [81, 97, 112, 112, 118, 124, 126, 133, 145, 163, 167, 180, 181, 189, 199, 204, 212, 220, 223, 231, 235, 235, 245, 278], "ζ = 1/2": [97, 106, 106, 115, 118, 118, 129, 137, 154, 161, 163, 177, 188, 197, 199, 208, 209, 212, 230, 231, 235, 236, 242, 266]}}, "density_of_states": {"bin_width_cm-1": 20, "percent_of_modes": [0, 0, 1, 3, 9, 13, 8, 6, 9, 14, 13, 13, 5, 4, 2, 0]}, "mean_frequency_cm-1": 172, "mean_frequency_by_element_cm-1": {"Sr": 127, "Ca": 170, "S": 207}, "debye_temperature_of_the_mean_frequency_K": 330, "widest_gap_cm-1": 0, "zero_point_energy_meV_per_atom": 32.0, "vibrational_free_energy_meV_per_atom": {"50 K": 32, "100 K": 28, "200 K": 11, "298 K": -17, "600 K": -147, "1000 K": -379}, "vibrational_entropy_J_per_K_mol_atoms": {"50 K": 2.5, "100 K": 9.9, "200 K": 23.1, "298 K": 32.1, "600 K": 49.0, "1000 K": 61.6}, "isochoric_heat_capacity_J_per_K_mol_atoms": {"50 K": 6.2, "100 K": 15.4, "200 K": 21.8, "298 K": 23.4, "600 K": 24.6, "1000 K": 24.8}, "isochoric_specific_heat_at_298_K_J_per_g_K": 0.435, "mean_on_site_force_constant_N_per_m": {"Sr": 94, "Ca": 73, "S": 85}, "rms_displacement_along_one_axis_at_298_K_Å": {"Sr": 0.088, "Ca": 0.095, "S": 0.091}, "rms_displacement_along_one_axis_at_0_K_Å": {"Sr": 0.042, "Ca": 0.052, "S": 0.053}, "rms_displacement_by_axis_at_298_K_Å": {"Sr": {"a": 0.088, "b": 0.088, "c": 0.088}, "Ca": {"a": 0.094, "b": 0.094, "c": 0.097}, "S": {"a": 0.091, "b": 0.091, "c": 0.091}}}, "ground_state": {"method": "r²SCAN+rVV10", "program": "dft", "energy_above_hull_meV_per_atom": 14, "magnetic_order": "none"}, "notes_on_the_results": {"notes": ["For the interpolation, each force constant, apart from the dipoles' part, which is summed by Ewald's method, is shared among its pair's periodic images, with weights that fall as the seventh power of their distance, and the shares are then adjusted to meet Born and Huang's conditions of rotational invariance and zero stress. That leaves the modes at the superlattice's own wavevectors as they were calculated.", "The zone's boundary is listed only where a wave doubles the cell. The softest mode there has 78% of its kinetic energy on Sr and 22% on S, and moves the atoms mostly along a. Sr moves furthest.", "The spectrum has no gap wider than 6 cm⁻¹.", "The dispersion's lines are in the reciprocal axes of the conventional cell, and run from Γ up to the wave that doubles the primitive cell. A point with * is interpolated, which is least sure for the lowest branches, and can make a real mode imaginary, or an imaginary one real. At ζ = 0 the longitudinal modes have their shift for that direction."]}, "run_times": {"this_property": ["r²SCAN+rVV10 single point (8 atoms, 128 k-points): 14 s on 4 vCPUs (AMD EPYC).", "r²SCAN+rVV10 single point, 54 runs: from 7 s (8 atoms, 128 k-points) to 30 s (32 atoms, 32 k-points) on 16 vCPUs (AMD EPYC), summing to 13 min.", "r²SCAN DFPT permittivity and Born charges with their ground state (8 atoms, 80 k-points, further k-points of its own for the field's response): 17 s on 4 vCPUs (AMD EPYC).", "phonopy, phonon spectrum and thermal properties from given force constants (8 atoms): 1 s on 4 vCPUs (AMD EPYC).", "phonopy, phonon spectrum and thermal properties from given force constants (8 atoms): 5 s on 1 vCPU (Intel Xeon).", "phonopy, phonon density of states from given force constants (8 atoms): 1 s on 1 vCPU (Intel Xeon).", "phonopy, phonon dispersion from given force constants (8 atoms): 1 s on 1 vCPU (Intel Xeon).", "Together these used 3.5 vCPU-hours."]}}